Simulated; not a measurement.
{"defect": "interstitial H", "place": "0.4 Å into the monolayer WSe₂ from interface 2, monolayer WSe₂ over amorphous HfO₂", "stack": "amorphous HfO₂ on monolayer WSe₂", "series": ["interstitial H in a stack of amorphous HfO₂ on monolayer WSe₂, by its depth at interface 2, monolayer WSe₂ over amorphous HfO₂"], "model": "The clean cell has 210 atoms and is 13.2 × 11.4 Å in the plane. It repeats 6 Å of monolayer WSe₂ and 14 Å of amorphous HfO₂, with no vacuum. The periodic stack alternates unstrained monolayer WSe₂ with amorphous HfO₂, whose outermost O atoms are 12 Å apart, across van der Waals gaps. Two Se atoms have weak bonds, of 3.2 and 3.3 Å, to exposed Hf. The oxide's faces have 2.7 hydroxyl groups per nm². The oxide was melted and quenched alone, between flat walls, on the learned potential NEP89, and then annealed on the learned potential PET-MAD, while a restraint kept the film from polarising along the normal. This one was chosen from 8 that r²SCAN+rVV10 relaxed, by their energies, gaps, built-in fields and odd coordinations. r²SCAN+rVV10 aged it by keeping whichever of 126 local disturbances lowered it, and relaxed its atoms and its period. It is one model of many possible local structures.", "method": "Plane-wave PAW DFT in our DFT code, with waves that fade out about a cutoff of 510 eV and end at 561, the one k-point (¼, ¼, ¼) and 0.01 eV of Gaussian smearing. The meta-GGA r²SCAN and the screened hybrid HSE06 each relaxed all the atoms, at a fixed lattice. In this stack r²SCAN has rVV10 and HSE06 has D3(BJ), and the others have no dispersion. In the model that corrects for periodic images, the sheet has its bulk crystal's permittivities over one layer's spacing, and a further 0.6 Å of vacuum, with smoothed edges, parts it from the insulator on each side. That width was fitted to the far atoms' potentials in 58 charged states of such stacks with glasses, and in five with h-BN. The learned potential PET-MAD, which knows no charge, relaxed 64 starts near this site and proposed 23 forms. Rough neutral single points, and then the relaxed states' orbitals, suggested which charges could be stable with the Fermi level between about -1.6 and 3.3 eV on HSE06's scale below. No charge past ±4 was tried, nor past ±2 in a cell that differs from the clean one only by an O atom or an added H. r²SCAN relaxed the likeliest forms, and some that were built by rule, with the charge +1, 0 or −1. In each charge that it held, it also relaxed any new form among the lowest two that another learned potential found from those forms and 32 or more distortions. That search had two rounds, whose starts and forms are counted together, repeats included. The second had more and other distortions, and handed up to twice as many forms to r²SCAN. HSE06 relaxed the lowest of them and further starts, with the charge +1, 0 or −1. Each charge's lowest state was then solved again, in every functional, with a free spin and a search for lower electronic states. A charge counts only if it stays at the defect. Its periodic images are removed by this study's own solution of Komsa and Pasquarello's model, with a Gaussian charge and a fitted dipole between layers of calculated permittivity, lined up at the far atoms. As a check, HSE06 relaxed each state again in a cell of twice the area, without that search. A layer's band edges are calculated apart, in the same functional on a k-mesh, and lined up by the potential at its inner atoms. They are the bulk material's, and lack a thin layer's confinement, though a monolayer's are those of the lone sheet. A crystal's have r²SCAN's shift from spin–orbit coupling, which nothing else has, and a glass's lie in the tails of its bands. No energy has vibrations or temperature.", "known_errors": "Against 10 measured levels of dangling bonds at Si and SiC under SiO₂, HSE06 was 0.58 eV off on average (28% of the gap). That failed our check, as it did no better between like cases than predicting no change. On Si its +1/0 levels were on average 0.31 eV too low (28%), and its 0/−1 levels 0.13 eV too high (12%). On SiC those of a C adatom over a second-layer C, which may not be the measured centre, were 2.01 eV too high (62%). Against 46 measured levels of main-group defects in bulk crystals, placed in the middle of such stacks' channels, HSE06 gave a value for 43, and was 0.13 eV off on average (7% of the gap). That missed our marks, but beat predicting no change between like cases. Against 24 measured levels of transition metals placed likewise, HSE06 was 0.18 eV off on average (13% of the gap). That passed our check. Against 9 measured levels in insulators, which are less surely assigned, HSE06 gave a value for 7, and was 0.54 eV off on average (8% of the insulator's calculated gap), mostly too low. That missed our marks, but beat predicting no change between like cases. Against 36 measured valence offsets at insulators, HSE06 was 0.73 eV off on average (36% of their size), mostly too low. That missed our marks, but beat predicting no change between like cases. HSE06's isotropic hyperfine couplings were a median of 22% from 9 measured ones. That missed our marks, but beat predicting no change between like cases. A 4×4 k-mesh moved r²SCAN's formation energies of seven defects by up to 0.03 eV (about 1%) in a stack on Si that is 12 Å wide, and a Si vacancy's by 0.18 eV (about 5%) in one of 11 Å. The search for forms had one round unless the method says two, and it can miss a lower one, above all in a glass. After one round, a harder search put some charge over 0.1 eV lower in r²SCAN in 18 of 70 random defects, by 0.55 eV on average (19% of those formation energies) and up to 1.3. After two, a third round did so in 8 of 50 others, by 0.47 eV on average (23% of those formation energies) and up to 1.0. A state with fewer than two unpaired electrons had our DFT code's light search for lower electronic states, and its standard one lowered none of 180 such states. In 139 defects, VASP's r²SCAN levels on the same structures differed by 0.02 eV on average (0.8% of the first layer's HSE06 gap).", "notes": ["In charge +1 the atoms ended in different forms in HSE06 and r²SCAN, so part of their difference is one of structure.", "In charge +1 it lies 1.5 Å into the amorphous HfO₂ from interface 2, monolayer WSe₂ over amorphous HfO₂.", "At a level outside the gap of monolayer WSe₂, one of the two charges would in time give its carrier to those bands. It stays at the defect here, since this thin cell's gap is wider or its own atoms hold it.", "In the cell of twice the area, the stack rearranged far from the defect in charge +1, so that gives no check."], "conventions": "Edges, levels and orbitals count from each functional's own valence edge of monolayer WSe₂, where that layer comes nearest to the defect. A formation energy has the Fermi level there, and exchanges atoms with H₂ molecules. Atoms keep their numbers in the clean stack. The near atoms' places count from the defect's centre, with z across the layers. Each is at its periodic image nearest that, so a bond may cross the cell's edge. An IAO charge is an atom's charge in our DFT code's intrinsic atomic orbitals. A distortion leaves out any shift of the whole sheet against the film.", "band_edges_eV": {"HSE06": {"monolayer WSe₂": {"valence": 0.0, "conduction": 1.75}, "amorphous HfO₂": {"valence": -2.28, "conduction": 3.27}}, "HISS": {"monolayer WSe₂": {"valence": 0.0, "conduction": 1.82}, "amorphous HfO₂": {"valence": -2.81, "conduction": 3.55}}, "TASK": {"monolayer WSe₂": {"valence": 0.0, "conduction": 1.49}, "amorphous HfO₂": {"valence": -1.83, "conduction": 3.48}}, "r²SCAN": {"monolayer WSe₂": {"valence": 0.0, "conduction": 1.41}, "amorphous HfO₂": {"valence": -1.78, "conduction": 2.64}}}, "lowest held charges as the Fermi level rises through the gap of monolayer WSe₂": {"HSE06": ["+1"], "HISS": ["+1"], "TASK": ["+1"], "r²SCAN": ["+1"]}, "charge_transition_levels": [{"charges": "+1/0", "eV": {"HSE06": 3.46, "HISS": 3.66, "TASK": 3.26, "r²SCAN": 3.08}, "against monolayer WSe₂": {"over the conduction edge": ["HSE06", "HISS", "TASK", "r²SCAN"]}, "in_HSE06": {"both_charges_can_be_the_lowest": false, "note": "The two charges differ in their bonds, so the distortion and any relaxation energy include that rebonding, which may have a barrier.", "from the edges of monolayer WSe₂, eV": {"over_valence": 3.46, "under_conduction": -1.71}, "from the edges of amorphous HfO₂, eV": {"over_valence": 5.75, "under_conduction": -0.19}, "at the fixed atoms of charge 0": {"vertical_level_eV": 0.36, "relaxation_energy_eV": 3.11}}}, {"charges": "+1/−1", "eV": {"HSE06": 2.1, "HISS": 2.24, "TASK": 1.93, "r²SCAN": 1.79}, "against monolayer WSe₂": {"over the conduction edge": ["HSE06", "HISS", "TASK", "r²SCAN"]}, "in_HSE06": {"both_charges_can_be_the_lowest": true, "note": "The two charges differ in their bonds, so the distortion and any relaxation energy include that rebonding, which may have a barrier.", "from the edges of monolayer WSe₂, eV": {"over_valence": 2.1, "under_conduction": -0.35}, "from the edges of amorphous HfO₂, eV": {"over_valence": 4.38, "under_conduction": 1.17}}}, {"charges": "0/−1", "eV": {"HSE06": 0.74, "HISS": 0.82, "TASK": 0.59, "r²SCAN": 0.5}, "against monolayer WSe₂": {"in the gap": ["HSE06", "HISS", "TASK", "r²SCAN"]}, "in_HSE06": {"both_charges_can_be_the_lowest": false, "mass_weighted_distortion_angstrom_root_u": 6.6, "note": "The two charges differ in their bonds, so the distortion and any relaxation energy include that rebonding, which may have a barrier.", "from the edges of monolayer WSe₂, eV": {"over_valence": 0.74, "under_conduction": 1.01}, "from the edges of amorphous HfO₂, eV": {"over_valence": 3.02, "under_conduction": 2.53}, "at the fixed atoms of charge 0": {"vertical_level_eV": 1.54, "relaxation_energy_eV": 0.8}, "at the fixed atoms of charge −1": {"vertical_level_eV": -0.22, "relaxation_energy_eV": 0.96}, "eV in a cell of twice the area": 0.76}}], "U = E(q+1) + E(q−1) − 2E(q), in eV, by q": {"0": {"HSE06": -2.72, "HISS": -2.84, "TASK": -2.67, "r²SCAN": -2.57}}, "charge_states": [{"charge": "+1", "formation_energy_eV": {"HSE06": -1.59, "HISS": -1.65, "r²SCAN": -1.2}, "in_HSE06": {"net_spin_moment_mu_B": 0, "atoms": [{"atom": "H211", "bonds_angstrom": {"O100": 1.005}, "iao_charge": 0.38}, {"atom": "Hf54", "bonds_angstrom": {"O114": 2.008, "O177": 2.046, "O191": 2.088, "O127": 2.098, "O164": 2.138, "O102": 2.23}, "iao_charge": 1.52, "iao_charge_in_the_clean_stack": 1.52}, {"atom": "O148", "bonds_angstrom": {"Hf75": 2.029, "Hf66": 2.074, "Hf92": 2.133}, "bond_angles_degrees": [100.9, 113.7, 142.7], "iao_charge": -0.77, "iao_charge_in_the_clean_stack": -0.78}, {"atom": "Hf65", "bonds_angstrom": {"O190": 1.916, "O144": 2.035, "O125": 2.049, "O187": 2.09, "O177": 2.131, "O183": 2.497}, "iao_charge": 1.54, "iao_charge_in_the_clean_stack": 1.55}, {"atom": "O178", "bonds_angstrom": {"Hf95": 2.116, "Hf67": 2.139, "Hf62": 2.167}, "bond_angles_degrees": [94.2, 100.2, 165.0], "iao_charge": -0.81, "iao_charge_in_the_clean_stack": -0.86}], "new_bonds_angstrom": {"O100–H211": 1.01}, "broken_bonds_angstrom": {"Hf54–O148": 2.95, "Hf65–O178": 3.1}, "largest_move_of_a_host_atom_angstrom": {"within 5 Å": 0.53, "beyond": 0.4}, "included_correction_for_periodic_images_eV": 0.06, "near_atoms_angstrom": {"Se44": [-0.04, 1.22, 1.17], "Se5": [1.59, -1.65, 1.2], "Se34": [-1.67, -1.65, 1.16], "O104": [-0.06, -1.01, -2.46], "O119": [2.02, 1.27, -1.8], "O190": [-0.55, 2.42, -1.72], "Hf67": [0.34, 1.05, -2.84], "H211": [2.44, -0.27, -1.89], "W12": [1.57, 0.26, 2.84], "W42": [-1.7, 0.27, 2.79], "O201": [-2.98, -0.57, -1.61], "O100": [2.62, -1.23, -2.16], "Se14": [3.22, 1.23, 1.21], "Se37": [-3.35, 1.25, 1.14], "H210": [-3.47, -1.14, -1.02], "W41": [-0.06, -2.59, 2.85], "O137": [-1.8, 0.69, -3.42], "O164": [-2.03, -3.48, -2.61], "Hf65": [-1.4, 3.86, -2.65], "Hf95": [2.94, 2.78, -2.76], "O178": [1.18, 2.69, -3.93], "O125": [-3.18, 3.25, -1.85], "Hf92": [-0.58, -4.58, -3.48], "O191": [-3.86, -2.29, -3.65], "O144": [-1.75, 3.16, -4.52], "O187": [-0.47, 5.52, -1.76], "O183": [0.0, 5.03, -4.36], "Hf54": [-3.75, -4.37, -3.52], "O177": [-2.42, 5.51, -3.54], "Hf62": [1.62, 4.21, -5.41], "Hf75": [-1.41, -2.78, -6.34], "O114": [-4.71, -5.11, -1.92], "O148": [-1.48, -4.58, -5.41], "Hf66": [-1.66, 4.81, -5.76], "O102": [-5.93, -4.0, -3.83], "O127": [-4.32, -5.12, -5.4]}}, "higher_forms_without_the_electronic_search": {"r²SCAN": [{"eV_higher": 0.04, "net_spin_moment_mu_B": 0, "new_bonds_angstrom": {"Hf91–O163": 2.48, "O190–H211": 0.96}, "broken_bonds_angstrom": {"Hf62–O178": 2.98}}, {"eV_higher": 0.11, "net_spin_moment_mu_B": 0, "new_bonds_angstrom": {"O100–H211": 0.97}, "broken_bonds_angstrom": {"Hf54–O148": 2.9, "Hf65–O178": 3.06}}, {"eV_higher": 0.24, "net_spin_moment_mu_B": 0, "new_bonds_angstrom": {"O119–H211": 0.97}, "broken_bonds_angstrom": {"Hf54–O148": 3.0, "Hf65–O178": 3.14}}, {"eV_higher": 2.27, "net_spin_moment_mu_B": 0, "new_bonds_angstrom": {"W12–H211": 1.76, "Se44–H211": 1.89}}, {"eV_higher": 2.33, "net_spin_moment_mu_B": 0, "new_bonds_angstrom": {"W42–H211": 1.79, "Se44–H211": 1.75}}]}}, {"charge": "0", "formation_energy_eV": {"HSE06": 1.87, "HISS": 2.01, "r²SCAN": 1.88}, "in_HSE06": {"net_spin_moment_mu_B": 1, "atoms": [{"atom": "H211", "bonds_angstrom": {"Se44": 1.554}, "iao_charge": 0.0}, {"atom": "W48", "bonds_angstrom": {"Se43": 2.5, "Se46": 2.503, "Se15": 2.504, "Se16": 2.521, "Se47": 2.523, "Se44": 2.774}, "iao_charge": 0.31, "iao_charge_in_the_clean_stack": 0.32}, {"atom": "Hf54", "bonds_angstrom": {"O114": 2.004, "O177": 2.056, "O191": 2.089, "O127": 2.104, "O164": 2.139, "O102": 2.246}, "iao_charge": 1.52, "iao_charge_in_the_clean_stack": 1.52}, {"atom": "O148", "bonds_angstrom": {"Hf75": 2.036, "Hf66": 2.081, "Hf92": 2.144}, "bond_angles_degrees": [100.7, 112.7, 141.4], "iao_charge": -0.77, "iao_charge_in_the_clean_stack": -0.78}, {"atom": "Hf65", "bonds_angstrom": {"O190": 1.921, "O144": 2.032, "O125": 2.069, "O187": 2.094, "O177": 2.136, "O183": 2.501}, "iao_charge": 1.55, "iao_charge_in_the_clean_stack": 1.55}, {"atom": "O178", "bonds_angstrom": {"Hf95": 2.143, "Hf67": 2.172, "Hf62": 2.184}, "bond_angles_degrees": [91.9, 99.5, 165.9], "iao_charge": -0.82, "iao_charge_in_the_clean_stack": -0.86}], "new_bonds_angstrom": {"Se44–H211": 1.55}, "broken_bonds_angstrom": {"Hf54–O148": 2.84, "Hf65–O178": 2.97}, "largest_move_of_a_host_atom_angstrom": {"within 5 Å": 0.24, "beyond": 0.22}, "hirshfeld_spins": {"W48": 0.56, "H211": 0.12, "Se44": 0.12}, "hyperfine_couplings_MHz": [{"atom": "Se44", "isotope": "Se-77", "isotropic": 1146.6, "principal_values": [1064.9, 1170.7, 1204.3]}, {"atom": "H211", "isotope": "H-1", "isotropic": 354.1, "principal_values": [350.7, 355.4, 356.2]}, {"atom": "W48", "isotope": "W-183", "isotropic": 36.5, "principal_values": [2.3, 37.6, 69.5]}, {"atom": "W32", "isotope": "W-183", "isotropic": -4.2, "principal_values": [-6.0, -3.5, -3.0]}], "localised_orbitals": [{"eV": 0.32, "spin": "up", "filling": 1.0, "share_on_the_near_atoms": 0.34, "largest_shares": {"W48": 0.33, "H211": 0.12, "Se44": 0.11}}, {"eV": 1.56, "spin": "down", "filling": 0.0, "share_on_the_near_atoms": 0.37, "largest_shares": {"W48": 0.22, "H211": 0.12, "Se44": 0.08, "W42": 0.06}}], "included_correction_for_periodic_images_eV": 0.0, "near_atoms_angstrom": {"H211": [0.0, 0.0, 0.0], "Se44": [-0.01, 1.16, 1.04], "Se5": [1.62, -1.64, 1.18], "Se34": [-1.66, -1.64, 1.14], "O104": [-0.07, -1.02, -2.42], "O190": [-0.63, 2.33, -1.7], "Hf67": [0.44, 1.02, -2.75], "O119": [2.02, 1.47, -1.69], "W42": [-1.67, 0.29, 2.75], "W12": [1.59, 0.29, 2.8], "O201": [-2.97, -0.57, -1.6], "Se14": [3.25, 1.27, 1.19], "O100": [2.63, -1.39, -2.19], "Se37": [-3.33, 1.28, 1.12], "H210": [-3.49, -1.15, -1.04], "W41": [-0.04, -2.56, 2.84], "O137": [-1.79, 0.67, -3.44], "W48": [-0.04, 3.2, 2.91], "Se16": [1.6, 4.11, 1.22], "Se47": [-1.64, 4.12, 1.19], "Se43": [-0.06, 1.24, 4.45], "O164": [-2.02, -3.49, -2.59], "Hf65": [-1.34, 3.83, -2.68], "O178": [1.14, 2.74, -3.88], "O125": [-3.16, 3.25, -1.88], "Hf95": [2.95, 2.85, -2.73], "O187": [-0.37, 5.46, -1.8], "O191": [-3.86, -2.28, -3.64], "Hf92": [-0.58, -4.58, -3.47], "O144": [-1.76, 3.16, -4.55], "Se15": [1.62, 4.11, 4.55], "Se46": [-1.72, 4.13, 4.52], "O183": [-0.02, 5.05, -4.41], "Hf54": [-3.72, -4.36, -3.55], "O177": [-2.41, 5.49, -3.49], "Hf75": [-1.41, -2.77, -6.32], "Hf62": [1.61, 4.21, -5.43], "O114": [-4.69, -5.1, -1.95], "O148": [-1.56, -4.57, -5.37], "Hf66": [-1.67, 4.82, -5.77], "O102": [-5.92, -4.0, -3.86], "O127": [-4.3, -5.15, -5.41]}}, "change of HSE06's formation energy in a cell of twice the area, eV": -0.01, "higher_forms_without_the_electronic_search": {"r²SCAN": [{"eV_higher": 0.45, "net_spin_moment_mu_B": 1, "new_bonds_angstrom": {"Se37–H211": 1.64, "W42–H211": 1.86}}]}}, {"charge": "−1", "formation_energy_eV": {"HSE06": 2.61, "HISS": 2.83, "r²SCAN": 2.38}, "in_HSE06": {"net_spin_moment_mu_B": 0, "atoms": [{"atom": "H211", "bonds_angstrom": {"Hf59": 1.859}, "iao_charge": -0.31}, {"atom": "Hf54", "bonds_angstrom": {"O114": 2.0, "O177": 2.054, "O191": 2.067, "O127": 2.101, "O164": 2.114, "O102": 2.234}, "iao_charge": 1.51, "iao_charge_in_the_clean_stack": 1.52}, {"atom": "O148", "bonds_angstrom": {"Hf75": 2.011, "Hf66": 2.062, "Hf92": 2.117}, "bond_angles_degrees": [100.3, 112.2, 147.5], "iao_charge": -0.76, "iao_charge_in_the_clean_stack": -0.78}, {"atom": "Hf65", "bonds_angstrom": {"O190": 1.891, "O125": 2.008, "O144": 2.041, "O187": 2.091, "O177": 2.173, "O183": 2.459}, "iao_charge": 1.53, "iao_charge_in_the_clean_stack": 1.55}, {"atom": "O178", "bonds_angstrom": {"Hf95": 2.111, "Hf62": 2.111, "Hf67": 2.177}, "bond_angles_degrees": [92.2, 101.4, 166.2], "iao_charge": -0.8, "iao_charge_in_the_clean_stack": -0.86}], "new_bonds_angstrom": {"Hf59–H211": 1.86}, "broken_bonds_angstrom": {"Hf54–O148": 3.21, "Hf65–O178": 3.27}, "largest_move_of_a_host_atom_angstrom": {"within 5 Å": 0.47, "beyond": 0.55}, "localised_orbitals": [{"eV": -0.09, "spin": "both", "filling": 1.0, "share_on_the_near_atoms": 0.59, "largest_shares": {"H211": 0.33, "Se37": 0.08, "W35": 0.08, "Hf59": 0.07}}], "included_correction_for_periodic_images_eV": 0.06, "near_atoms_angstrom": {"Se44": [-0.19, 1.17, 1.17], "Se5": [1.46, -1.69, 1.2], "O104": [-0.03, -1.0, -2.41], "Se34": [-1.81, -1.69, 1.16], "H211": [-2.32, 1.42, -0.89], "Hf67": [0.48, 1.07, -2.75], "O119": [2.1, 1.44, -1.71], "O190": [-0.36, 2.6, -1.81], "W12": [1.44, 0.22, 2.85], "W42": [-1.85, 0.22, 2.81], "Se14": [3.1, 1.18, 1.22], "O201": [-3.05, -0.73, -1.68], "O100": [2.65, -1.41, -2.14], "O137": [-1.7, 0.7, -3.4], "W41": [-0.19, -2.63, 2.85], "Se37": [-3.53, 1.17, 1.19], "H210": [-3.68, -1.33, -1.28], "Hf59": [-3.73, 1.29, -2.09], "O164": [-2.0, -3.48, -2.66], "Hf65": [-1.39, 3.94, -2.66], "Hf95": [3.02, 2.83, -2.73], "O178": [1.32, 2.66, -3.98], "O125": [-3.17, 3.43, -1.89], "Hf92": [-0.52, -4.54, -3.55], "O144": [-1.68, 3.19, -4.54], "O191": [-3.86, -2.29, -3.71], "O187": [-0.51, 5.62, -1.77], "O183": [0.07, 5.02, -4.32], "Hf54": [-3.73, -4.35, -3.52], "Hf62": [1.68, 4.19, -5.38], "Hf75": [-1.34, -2.74, -6.35], "O177": [-2.35, 5.58, -3.72], "O114": [-4.67, -5.12, -1.93], "O148": [-1.24, -4.58, -5.54], "Hf66": [-1.59, 4.83, -5.77], "O102": [-5.91, -3.99, -3.83], "O127": [-4.29, -5.07, -5.41]}}, "change of HSE06's formation energy in a cell of twice the area, eV": 0.01, "higher_forms_without_the_electronic_search": {"HSE06": [{"eV_higher": 0.09, "net_spin_moment_mu_B": 0, "new_bonds_angstrom": {"Hf67–O100": 2.58, "Hf67–H211": 1.86}, "broken_bonds_angstrom": {"Hf65–O183": 2.98, "Hf67–O137": 3.05, "Hf67–O178": 3.17}}], "r²SCAN": [{"eV_higher": 0.12, "net_spin_moment_mu_B": 0, "new_bonds_angstrom": {"Hf67–H211": 1.87}, "broken_bonds_angstrom": {"Hf67–O178": 2.99}}, {"eV_higher": 0.26, "net_spin_moment_mu_B": 0, "new_bonds_angstrom": {"W12–H211": 1.82, "W41–H211": 1.84}}, {"eV_higher": 0.62, "net_spin_moment_mu_B": 0, "new_bonds_angstrom": {"Se34–H211": 1.63}}, {"eV_higher": 0.68, "net_spin_moment_mu_B": 0, "new_bonds_angstrom": {"Se5–H211": 1.65}}, {"eV_higher": 0.8, "net_spin_moment_mu_B": 0, "new_bonds_angstrom": {"Se44–H211": 1.59}, "broken_bonds_angstrom": {"Hf54–O148": 2.95, "Hf65–O178": 3.03}}, {"eV_higher": 0.9, "net_spin_moment_mu_B": 0, "new_bonds_angstrom": {"Se37–Hf59": 2.85, "Se37–H211": 1.9, "W42–H211": 1.64}, "broken_bonds_angstrom": {"Se37–W42": 3.5, "Hf54–O148": 2.85, "Hf65–O178": 2.98}}, {"eV_higher": 1.31, "net_spin_moment_mu_B": 0, "new_bonds_angstrom": {"Se37–Hf59": 2.91, "Se37–H211": 1.48}}, {"eV_higher": 1.42, "net_spin_moment_mu_B": 0, "new_bonds_angstrom": {"Se34–H211": 1.53, "W42–H211": 2.09}}, {"eV_higher": 1.47, "net_spin_moment_mu_B": 0, "new_bonds_angstrom": {"W42–H211": 1.92, "Se44–H211": 1.61}, "broken_bonds_angstrom": {"Hf54–O148": 2.93, "Hf65–O178": 2.97}}]}}], "agreement_of_the_functionals": {"formation_energies_of_one_sign": "3 of 3"}, "run_times": ["r²SCAN relaxation in our DFT code, 34 runs (210 to 211 atoms): 117 to 3,247 s each on 16 vCPUs (AMD EPYC, AMD EPYC 9755, Intel Xeon, Intel Xeon 6975P-C, Intel Xeon Platinum 8488C).", "search of the defect's forms with the learned potential PET-MAD, 2 runs (211 atoms): 276 to 420 s each on 16 vCPUs (AMD EPYC, Intel Xeon).", "r²SCAN single point with a search for lower states in our DFT code, 5 runs (210 to 211 atoms): 329 to 899 s each on 32 vCPUs (AMD EPYC, Intel Xeon).", "r²SCAN rough single points on the proposed forms in our DFT code, 6 runs (211 atoms): 117 to 504 s each on 16 vCPUs (AMD EPYC, Intel Xeon, Intel Xeon 6975P-C, Intel Xeon Platinum 8375C).", "relaxations with a learned potential, and not DFT, 6 runs (211 atoms): 8 to 17 s each on one shared H100.", "HSE06 relaxation in our DFT code, 2 runs (210 to 420 atoms): 37 to 58 s each on one H200.", "HSE06 single point with a search for lower states in our DFT code (210 atoms): 66 s on one H200.", "HSE06 relaxation in our DFT code, 5 runs (211 atoms): 453 to 3,603 s each on 32 vCPUs (AMD EPYC, Intel Xeon).", "HSE06 single point with a search for lower states in our DFT code, 3 runs (211 atoms): 1,658 to 3,145 s each on 32 vCPUs (AMD EPYC, Intel Xeon).", "HISS single point with a search for lower states in our DFT code, 3 runs (211 atoms): 88 to 108 s each on one H100.", "HISS single point with a search for lower states in our DFT code (210 atoms): 122 s on one H200.", "TASK single point with a search for lower states in our DFT code, 3 runs (211 atoms): 23 to 35 s each on one H100.", "TASK single point with a search for lower states in our DFT code (210 atoms): 364 s on 32 vCPUs (AMD EPYC).", "HSE06 single point with a search for lower states in our DFT code, 3 runs (211 atoms): 66 to 85 s each on one H100.", "r²SCAN relaxation in our DFT code (210 atoms): 18 s on one H100.", "HSE06 relaxation in our DFT code, 3 runs (421 atoms): 94 to 210 s each on one H100."]}